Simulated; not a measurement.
{"material": "TiAl on diamond(110)", "family": "contacts to diamond", "design": {"semiconductor": "diamond", "face": "(110)", "contact": "TiAl", "termination": null}, "name": "TiAl on diamond(110)", "semiconductor": "diamond", "semiconductor_face": "(110)", "contact": "TiAl", "contact_structure": "L1₀", "contact_space_group": "P4/mmm", "spin": "none, so any magnetic order is left out", "terminating_element": null, "segregated_element": null, "method": "Periodic cells of alternating semiconductor and contact, each with two interfaces and its own orientation of the contact, which takes the strain. The learned potential PET-MAD chose each cell's endings and arrangement. Our DFT code then relaxed all but the semiconductor's middle in r²SCAN (PAW, 480 eV). A barrier joins r²SCAN's Fermi level to the bulk's HSE06 band edges through the electrostatic potential in that middle, with spin–orbit coupling in the valence edge. It and the interface energy are means of the cell's two interfaces. The interface energy is against the bulk semiconductor and the strained contact, whose strain energy is the learned potential's, at the chemical potentials given, which are in the middle of any range that is left free, and against the pure element for any added atoms. That with no reservoir has each cell at the potentials that favour it least, of those that the two crystals allow. A relaxation has settled once its forces are under 0.12 eV/Å and the next step promises under 0.03 eV, or once they are under 0.35 eV/Å and two steps have gained under 0.03 eV.", "check_against_measurements": {"summary": "This method failed its comparison with measurements on such contacts. Against published hole barriers of 38 contacts on bare or terminated diamond, it was 0.62 eV off (root mean square), and 0.31 eV too high on average. The difference between two contacts or terminations was 0.66 eV off, which ties with the 0.67 eV of predicting none. Compounds and interface energies are unchecked. That comparison came before terminated faces were made to keep their order, and a rerun of most of those cases was no better. The calculated gap is 5.30 eV, against a measured 5.47 (as quoted by Baumann and Nemanich, Journal of Applied Physics 83, 2072, 1998). So these values are this method's, and aren't known to be a real contact's.", "properties": {}}, "notes": ["with one cell, the barrier is that of the arrangement found, and another search could give a different one", "every interface is clean and at 0 K; the search lets the outer 3 to 4 Å of each crystal mix, which for a reactive metal can take up most or all of the contact, as that may be only 11 Å thick", "the search is short and can miss the lowest arrangement, and the barriers have no image lowering or band bending", "the k-mesh is shifted to leave out the zone's centre, so states at a band's very edge aren't sampled; a negative barrier means that the Fermi level lies in the band, and its size is rough", "VASP supplied the band edges' small steps from the k-mesh to the true extrema, and the spin–orbit shift"], "electron_barrier_eV": 4.33, "hole_barrier_eV": 0.97, "hse06_band_gap_eV": 5.3, "interface_energy_J_per_m2": 2.82, "interface_energy_with_no_reservoir_J_per_m2": 3.3, "values_are": "means over the cells", "cells_without_a_result": 0, "barrier_standard_error_eV": 0.14, "barrier_standard_error_is": "from the 0.14 eV by which such a contact's cells usually scatter", "chemical_potentials_against_the_elements_eV": {"C": 0.0, "Ti": -0.45, "Al": -0.45}, "cells": [{"contact_face": "(001)", "contact_strains_percent": [0.1, -5.6], "area_angstrom2": 44.8, "formula": "C120Al18Ti24", "electron_barrier_eV": 4.33, "hole_barrier_eV": 0.97, "interface_energy_J_per_m2": 2.82, "k_mesh": [4, 4, 1], "largest_force_eV_per_angstrom": 0.339, "relaxation_settled": true, "thickest_mixed_layer_angstrom": 0.0, "contact_atoms": 42, "contact_atoms_over_3.6_angstrom_from_the_semiconductors": 30, "structure_from_the_learned_potential": {"lattice_angstrom": [[-5.035, 3.561, 0.0], [-2.518, -7.121, 0.0], [-1.366, 0.182, 30.015]], "species": ["Al", "Al", "Al", "Al", "Al", "Al", "Ti", "Ti", "Ti", "Ti", "Ti", "Ti", "C", "C", "C", "C", "C", "C", "C", "C", "C", "C", "C", "C", "C", "C", "C", "C", "C", "C", "C", "C", "C", "C", "C", "C", "C", "C", "C", "C", "C", "C", "C", "C", "C", "C", "C", "C", "C", "C", "C", "C", "C", "C", "C", "C", "C", "C", "C", "C", "C", "C", "C", "C", "C", "C", "C", "C", "C", "C", "C", "C", "C", "C", "C", "C", "C", "C", "C", "C", "C", "C", "C", "C", "C", "C", "C", "C", "C", "C", "C", "C", "C", "C", "C", "C", "C", "C", "C", "C", "C", "C", "C", "C", "C", "C", "C", "C", "C", "C", "C", "C", "C", "C", "C", "C", "C", "C", "C", "C", "C", "C", "C", "C", "C", "C", "C", "C", "C", "C", "C", "C", "Ti", "Ti", "Ti", "Ti", "Ti", "Ti", "Al", "Al", "Al", "Al", "Al", "Al", "Ti", "Ti", "Ti", "Ti", "Ti", "Ti", "Al", "Al", "Al", "Al", "Al", "Al", "Ti", "Ti", "Ti", "Ti", "Ti", "Ti"], "cartesian_positions_angstrom": [[-3.12, 0.072, -10.837], [-3.054, -5.892, -10.82], [-4.377, 2.428, -10.818], [-4.334, -3.494, -10.766], [-1.821, -2.309, -10.764], [-5.617, -1.129, -10.763], [-4.963, -5.329, -8.803], [-3.732, -1.55, -8.754], [-2.408, -4.262, -8.69], [-1.281, -0.433, -8.684], [-6.244, -3.174, -8.611], [-4.982, 0.872, -8.595], [-5.024, 2.648, -6.94], [-5.021, -0.904, -6.947], [-3.761, 1.793, -6.935], [-3.767, -5.293, -6.933], [-6.31, -1.724, -6.924], [-2.507, -0.958, -6.914], [-1.243, -1.79, -6.916], [-5.042, -4.459, -6.896], [-3.776, -1.777, -6.816], [-2.525, -4.464, -6.768], [-1.246, 0.875, -5.696], [-2.502, 0.008, -5.689], [-7.537, -3.546, -5.686], [-5.004, 0.007, -5.684], [-3.753, 0.875, -5.678], [-1.232, -2.683, -5.675], [-6.284, -2.672, -5.676], [-5.033, -3.548, -5.672], [-3.769, -2.684, -5.637], [-2.504, -3.544, -5.619], [-1.247, -1.775, -4.414], [-3.776, -5.341, -4.419], [-3.768, 1.771, -4.413], [-5.023, 2.673, -4.42], [-5.023, -0.889, -4.413], [-2.511, -0.888, -4.413], [-6.289, -1.773, -4.408], [-5.037, -4.453, -4.408], [-3.771, -1.783, -4.394], [-2.514, -4.447, -4.39], [-2.518, 0.0, -3.147], [-3.777, -2.67, -3.147], [-5.036, -3.561, -3.147], [-3.777, 0.89, -3.147], [0.0, 0.0, -3.147], [-1.259, -2.67, -3.147], [-2.518, -3.561, -3.147], [-1.259, 0.89, -3.147], [-5.036, 0.0, -3.147], [-6.294, -2.67, -3.147], [-3.777, -5.341, -1.888], [-2.518, -0.89, -1.888], [-3.777, -1.78, -1.888], [-5.036, -4.451, -1.888], [-6.294, -1.78, -1.888], [-5.036, 2.67, -1.888], [-1.259, -1.78, -1.888], [-2.518, -4.451, -1.888], [-3.777, 1.78, -1.888], [-5.036, -0.89, -1.888], [-2.518, -3.561, -0.629], [-1.259, 0.89, -0.629], [-2.518, 0.0, -0.629], [-3.777, -2.67, -0.629], [-5.036, 0.0, -0.629], [-6.294, -2.67, -0.629], [0.0, 0.0, -0.629], [-1.259, -2.67, -0.629], [-5.036, -3.561, -0.629], [-3.777, 0.89, -0.629], [-1.259, -1.78, 0.629], [-2.518, -4.451, 0.629], [-3.777, -5.341, 0.629], [-2.518, -0.89, 0.629], [-3.777, 1.78, 0.629], [-5.036, -0.89, 0.629], [-6.294, -1.78, 0.629], [-5.036, 2.67, 0.629], [-3.777, -1.78, 0.629], [-5.036, -4.451, 0.629], [0.0, 0.0, 1.888], [-1.259, -2.67, 1.888], [-2.518, -3.561, 1.888], [-1.259, 0.89, 1.888], [-5.036, -3.561, 1.888], [-3.777, 0.89, 1.888], [-5.036, 0.0, 1.888], [-6.294, -2.67, 1.888], [-2.518, 0.0, 1.888], [-3.777, -2.67, 1.888], [-6.294, -1.78, 3.147], [-5.036, 2.67, 3.147], [-1.259, -1.78, 3.147], [-2.518, -4.451, 3.147], [-3.777, -1.78, 3.147], [-5.036, -4.451, 3.147], [-3.777, 1.78, 3.147], [-5.036, -0.89, 3.147], [-3.777, -5.341, 3.147], [-2.518, -0.89, 3.147], [-2.521, -0.002, 4.386], [-1.256, -2.67, 4.396], [-3.778, 0.892, 4.408], [-2.509, -7.121, 4.411], [-2.52, -3.562, 4.414], [-5.038, -0.0, 4.41], [-3.779, -2.673, 4.411], [-5.033, -3.568, 4.42], [-6.294, -2.665, 4.419], [-1.254, 0.894, 4.411], [-2.516, -0.906, 5.621], [-1.25, -1.764, 5.634], [-5.024, 2.662, 5.676], [-3.786, -1.768, 5.675], [-3.77, 1.788, 5.678], [-5.048, -0.891, 5.687], [-2.517, -4.457, 5.69], [-5.033, -4.461, 5.688], [-6.301, -1.765, 5.686], [-3.77, -5.327, 5.694], [-2.505, 0.019, 6.768], [-1.25, -2.664, 6.819], [-7.536, -3.542, 6.896], [-3.782, -2.662, 6.916], [-3.754, 0.842, 6.926], [-2.515, -3.49, 6.917], [-1.261, 0.845, 6.936], [-6.297, -2.68, 6.936], [-5.038, -3.535, 6.94], [-5.042, 0.025, 6.951], [-5.077, -1.758, 8.594], [-3.834, 2.284, 8.614], [-3.748, -4.021, 8.682], [-2.624, -0.175, 8.694], [-1.309, -2.897, 8.759], [-2.577, -6.234, 8.81], [-3.209, -2.137, 10.764], [-4.449, 0.244, 10.763], [-0.7, -0.954, 10.766], [-4.49, -5.675, 10.818], [-5.685, -3.313, 10.815], [-1.907, -4.516, 10.84], [-2.578, -0.353, 12.896], [-1.303, -2.724, 12.884], [-5.078, -1.54, 12.916], [-3.829, -3.912, 12.914], [-2.569, -6.292, 12.885], [-3.826, 2.02, 12.905], [-4.456, -5.694, 15.008], [-0.679, -0.946, 15.003], [-4.457, 0.242, 15.012], [-3.197, -2.132, 15.008], [-1.938, -4.508, 15.004], [-5.717, -3.32, 15.012], [-2.567, -0.356, 17.101], [-1.316, -2.728, 17.1], [-5.093, -1.544, 17.131], [-3.818, -3.914, 17.117], [-2.569, -6.287, 17.106], [-3.826, 2.025, 17.125]]}, "structure_relaxed_in_r2scan": {"lattice_angstrom": [[-5.035, 3.561, 0.0], [-2.518, -7.121, 0.0], [-1.287, 0.234, 29.921]], "species": ["Al", "Al", "Al", "Al", "Al", "Al", "Ti", "Ti", "Ti", "Ti", "Ti", "Ti", "C", "C", "C", "C", "C", "C", "C", "C", "C", "C", "C", "C", "C", "C", "C", "C", "C", "C", "C", "C", "C", "C", "C", "C", "C", "C", "C", "C", "C", "C", "C", "C", "C", "C", "C", "C", "C", "C", "C", "C", "C", "C", "C", "C", "C", "C", "C", "C", "C", "C", "C", "C", "C", "C", "C", "C", "C", "C", "C", "C", "C", "C", "C", "C", "C", "C", "C", "C", "C", "C", "C", "C", "C", "C", "C", "C", "C", "C", "C", "C", "C", "C", "C", "C", "C", "C", "C", "C", "C", "C", "C", "C", "C", "C", "C", "C", "C", "C", "C", "C", "C", "C", "C", "C", "C", "C", "C", "C", "C", "C", "C", "C", "C", "C", "C", "C", "C", "C", "C", "C", "Ti", "Ti", "Ti", "Ti", "Ti", "Ti", "Al", "Al", "Al", "Al", "Al", "Al", "Ti", "Ti", "Ti", "Ti", "Ti", "Ti", "Al", "Al", "Al", "Al", "Al", "Al", "Ti", "Ti", "Ti", "Ti", "Ti", "Ti"], "cartesian_positions_angstrom": [[-3.176, 0.032, -10.821], [-3.107, -5.931, -10.806], [-4.421, 2.384, -10.801], [-4.392, -3.538, -10.778], [-1.892, -2.331, -10.774], [-5.681, -1.154, -10.771], [-4.976, -5.375, -8.799], [-3.842, -1.621, -8.755], [-2.44, -4.232, -8.702], [-1.35, -0.516, -8.696], [-6.325, -3.197, -8.624], [-4.997, 0.827, -8.582], [-5.035, 2.652, -6.94], [-5.046, -0.907, -6.924], [-3.785, 1.796, -6.921], [-3.784, -5.282, -6.91], [-6.317, -1.734, -6.92], [-2.536, -0.958, -6.894], [-1.262, -1.779, -6.897], [-5.066, -4.446, -6.901], [-3.784, -1.775, -6.805], [-2.536, -4.46, -6.776], [-1.263, 0.876, -5.707], [-2.522, 0.012, -5.695], [-7.559, -3.547, -5.686], [-5.03, 0.008, -5.679], [-3.776, 0.881, -5.682], [-1.255, -2.681, -5.656], [-6.309, -2.673, -5.68], [-5.054, -3.547, -5.665], [-3.79, -2.685, -5.64], [-2.521, -3.54, -5.626], [-1.26, -1.768, -4.404], [-3.784, -5.348, -4.416], [-3.777, 1.784, -4.41], [-5.038, 2.673, -4.416], [-5.037, -0.891, -4.407], [-2.524, -0.891, -4.414], [-6.297, -1.78, -4.407], [-5.039, -4.457, -4.408], [-3.785, -1.78, -4.391], [-2.521, -4.456, -4.387], [-2.518, 0.0, -3.147], [-3.777, -2.67, -3.147], [-5.036, -3.561, -3.147], [-3.777, 0.89, -3.147], [0.0, 0.0, -3.147], [-1.259, -2.67, -3.147], [-2.518, -3.561, -3.147], [-1.259, 0.89, -3.147], [-5.036, 0.0, -3.147], [-6.294, -2.67, -3.147], [-3.777, -5.341, -1.888], [-2.518, -0.89, -1.888], [-3.777, -1.78, -1.888], [-5.036, -4.451, -1.888], [-6.294, -1.78, -1.888], [-5.036, 2.67, -1.888], [-1.259, -1.78, -1.888], [-2.518, -4.451, -1.888], [-3.777, 1.78, -1.888], [-5.036, -0.89, -1.888], [-2.518, -3.561, -0.629], [-1.259, 0.89, -0.629], [-2.518, 0.0, -0.629], [-3.777, -2.67, -0.629], [-5.036, 0.0, -0.629], [-6.294, -2.67, -0.629], [0.0, 0.0, -0.629], [-1.259, -2.67, -0.629], [-5.036, -3.561, -0.629], [-3.777, 0.89, -0.629], [-1.259, -1.78, 0.629], [-2.518, -4.451, 0.629], [-3.777, -5.341, 0.629], [-2.518, -0.89, 0.629], [-3.777, 1.78, 0.629], [-5.036, -0.89, 0.629], [-6.294, -1.78, 0.629], [-5.036, 2.67, 0.629], [-3.777, -1.78, 0.629], [-5.036, -4.451, 0.629], [0.0, 0.0, 1.888], [-1.259, -2.67, 1.888], [-2.518, -3.561, 1.888], [-1.259, 0.89, 1.888], [-5.036, -3.561, 1.888], [-3.777, 0.89, 1.888], [-5.036, 0.0, 1.888], [-6.294, -2.67, 1.888], [-2.518, 0.0, 1.888], [-3.777, -2.67, 1.888], [-6.294, -1.78, 3.147], [-5.036, 2.67, 3.147], [-1.259, -1.78, 3.147], [-2.518, -4.451, 3.147], [-3.777, -1.78, 3.147], [-5.036, -4.451, 3.147], [-3.777, 1.78, 3.147], [-5.036, -0.89, 3.147], [-3.777, -5.341, 3.147], [-2.518, -0.89, 3.147], [-2.529, 0.005, 4.386], [-1.269, -2.67, 4.392], [-3.786, 0.888, 4.406], [-2.515, -7.116, 4.41], [-2.528, -3.561, 4.412], [-5.05, 0.005, 4.405], [-3.786, -2.676, 4.407], [-5.035, -3.566, 4.419], [-6.293, -2.676, 4.408], [-1.26, 0.884, 4.41], [-2.533, -0.908, 5.626], [-1.265, -1.762, 5.639], [-5.036, 2.658, 5.668], [-3.797, -1.765, 5.658], [-3.78, 1.783, 5.676], [-5.056, -0.896, 5.675], [-2.529, -4.461, 5.694], [-5.039, -4.475, 5.686], [-6.31, -1.766, 5.676], [-3.78, -5.336, 5.699], [-2.53, 0.012, 6.774], [-1.279, -2.67, 6.806], [-7.551, -3.561, 6.899], [-3.798, -2.668, 6.897], [-3.784, 0.846, 6.917], [-2.525, -3.492, 6.893], [-1.283, 0.831, 6.91], [-6.313, -2.682, 6.916], [-5.062, -3.54, 6.936], [-5.055, 0.018, 6.922], [-5.108, -1.724, 8.581], [-3.776, 2.299, 8.622], [-3.715, -3.943, 8.691], [-2.634, -0.238, 8.698], [-1.226, -2.837, 8.756], [-2.61, -6.209, 8.799], [-3.176, -2.132, 10.776], [-4.422, 0.253, 10.772], [-0.676, -0.923, 10.779], [-4.479, -5.652, 10.804], [-5.682, -3.285, 10.802], [-1.892, -4.494, 10.822], [-2.555, -0.336, 12.863], [-1.284, -2.701, 12.841], [-5.071, -1.52, 12.859], [-3.807, -3.89, 12.867], [-2.56, -6.272, 12.84], [-3.795, 2.04, 12.851], [-4.437, -5.675, 14.963], [-0.656, -0.93, 14.962], [-4.44, 0.262, 14.963], [-3.178, -2.114, 14.963], [-1.917, -4.49, 14.962], [-5.701, -3.299, 14.963], [-2.549, -0.339, 17.058], [-1.285, -2.709, 17.066], [-5.072, -1.527, 17.083], [-3.801, -3.892, 17.062], [-2.562, -6.268, 17.075], [-3.796, 2.044, 17.084]]}}], "notes_on_the_results": {"notes": ["the search could add or remove atoms at the chemical potentials given, as if from a reservoir, and the interface energy includes what that gained; had the two crystals been their only source, with pure elements left over, the same cells would give 3.30 J/m², or less if those elements reacted in turn"]}, "run_times": ["structure search with the learned potential PET-MAD, 3 runs (121 to 162 atoms): 935 to 984 s each on 16 vCPUs (AMD EPYC).", "r²SCAN relaxation in our DFT code (162 atoms): 98 s on 16 vCPUs (AMD EPYC).", "r²SCAN single point in our DFT code (162 atoms): 234 s on 16 vCPUs (AMD EPYC)."]}